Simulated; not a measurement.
{"formula": "CaMg2Rh3O8", "space_group": "R3m", "property": "Bader charges", "method": {"name": "r²SCAN, with Bader's analysis of the density", "program": "our DFT code", "known_error": "In our tests on over 100 crystals, our DFT code's and VASP's mean charges of an element differed by 0.01 e in the median, and by about 0.3 e at most, in perchlorates, where our DFT code's match a calculation with all the electrons."}, "notes": ["Sites are numbered by element in the order of the structure's list, and are given only where an element's atoms differ by 0.05 e or more.", "A Bader charge is not an oxidation state: in a salt it's usually smaller, and in an alloy it also counts how the atoms share the space.", "Our own script averages the atoms' charges, and gives any maximum of the density on a bond between two like atoms of a non-metal or metalloid to those atoms.", "Electrons between the atoms, as in an electride, count as an atom's unless the density has a maximum there.", "The remaining notes are on the crystal's structure and ground state.", "Without a U, r²SCAN can turn an insulating oxide or halide with moments into a metal.", "r²SCAN can give a metal moments that are too large, or that the real one lacks, and can choose the wrong order."], "structure": {"cell": {"a": 6.207, "c": 14.661}, "sites": [["Ca", "3a", 0, 0, 0], ["Mg", "3a", 0, 0, 0.2382], ["Mg", "3a", 0, 0, 0.6151], ["Rh", "9b", 0.1678, 0.8322, 0.4511], ["O", "3a", 0, 0, 0.3785], ["O", "3a", 0, 0, 0.8509], ["O", "9b", 0.1428, 0.8572, 0.7097], ["O", "9b", 0.1785, 0.8215, 0.1941]], "relaxed_in": "r²SCAN", "starting_structure": "a calculated one from the Alexandria database"}, "values": {"mean_charges_e": {"Ca": 1.57, "Mg": 1.75, "Rh": 1.42, "O": -1.17}, "charges_of_unlike_sites_e": {"O1": -1.13, "O2": -1.0, "O3": -1.14, "O4": -1.27}, "mean_basin_volumes_Å3": {"Ca": 12.7, "Mg": 5.1, "Rh": 11.9, "O": 13.0}}, "ground_state": {"method": "r²SCAN", "program": "our DFT code", "energy_above_hull_meV_per_atom": 61, "magnetic_order": "antiferromagnetic"}, "run_times": {"this_property": ["Our DFT code, r²SCAN single point with Bader charges (28 atoms, 256 k-points, spin-polarised): 35 s on 16 vCPUs (AMD EPYC)."]}}